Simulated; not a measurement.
{"material": "amorphous Hf₉₅Al₅ oxynitride with 14% N", "nominal_atomic_percent": {"Al": 1.76, "Hf": 33.38, "N": 9.08, "O": 55.78}, "how_its_cells_were_made": "The learned potential PET-MAD-S 1.6 cooled 6 melts of about 100 atoms (starting temperature 4300 to 4500 K) at 95 to 98 K/ps, with its pressure corrected to DFT's, to 45% of their starting temperature, and then to 300 K in a few ps. VASP, in r²SCAN+rVV10 without spin, then relaxed each glass's atoms and volume at 0 K. Springs kept the hot anions from pairing. So fast a quench leaves more disorder than a real glass has, and the composition may really crystallise or unmix.", "cells": 6, "density": {"method": "The volume that VASP's r²SCAN+rVV10 gave after the learned potential's quench.", "known_error": "It was 4% from the measured density (root mean square) in 45 oxide glasses and dense films.", "g_per_cm3": 9.56}, "thermal_conductivity": {"method": "Calculated by the harmonic theory of Allen and Feldman, in r²SCAN+rVV10 without spin, by our plane-wave PAW DFT code. That relaxed each cell's atoms again at its volume, to 0.003 eV/Å, and found its force constants by perturbation theory, at 500 eV and Γ. They were interpolated to 4×4×4 wavevectors, with the long-ranged forces of the Born charges. A mode's diffusivity sums its couplings to the others by the heat flux, and we gave that sum's delta function a Gaussian's standard deviation of 1.1 to 1.2 meV, which is four spacings of the lower half of the modes. The modes have Bose–Einstein statistics, and the structure is frozen at every temperature. Anharmonicity, the long free paths of sound waves, any electrons' heat and a film's interfaces are left out.", "known_error": "It usually reads low, and it failed its check on films. For about 55 bulk oxide glasses at room temperature, it gave a median 0.8 of the measured value, and 0.65 to 1.1 for eight in ten. About a quarter of those were measured as diffusivities, which we multiplied by our own heat capacities. For 19 oxide and nitride films the median was 0.8 too, but that range was 0.5 to 1.6, and it predicted the changes between one laboratory's films no better than assuming none. In–Zn and In–Ga–Zn oxides read 0.45 to 0.75, and no oxide of Hf or Zr could be checked. Other temperatures are nearly unchecked, and the cold values can be much lower still, as Si₃N₄'s was at 100 K.", "numerical_tests": "In tests on three to fourteen oxide cells each, other k-points, a higher cutoff or HSE06 moved the value at 300 K by under 2%. Twice the atoms moved Al₂O₃'s by 2%, and SiO₂'s by −1 ± 8%. VASP's force constants, with our own sum, agreed within 3% in two cells.", "cautions": ["Some of these results are doubtful; see the notes after them."], "at_300_k_w_per_m_k": 0.859, "its_standard_error_over_the_cells": 0.02, "by_cell_at_300_k_w_per_m_k": {"1": 0.915, "2": 0.808, "3": 0.851, "4": 0.873, "5": 0.82, "6": 0.888}, "thermal_diffusivity_at_300_k_mm2_per_s": 0.337, "by_temperature_w_per_m_k": {"100 K": 0.417, "150 K": 0.577, "200 K": 0.701, "250 K": 0.793, "300 K": 0.859, "400 K": 0.943, "500 K": 0.99, "600 K": 1.02}, "notes_on_the_results": {"cautions": ["In cell 6, the Bragg reflections are near or over our limit for a glass, so there may be some crystalline order."]}}, "minimum_thermal_conductivity": {"method": "Cahill and Pohl's formula, for comparison, with the speeds of sound from Voigt's averages of VASP's r²SCAN+rVV10 elastic constants. For those a learned potential proposed how the ions follow a strain.", "known_error": "For about 75 oxides and nitrides, the value at 300 K was a median 1.0 times the measured one, and 0.7 to 1.6 for eight in ten. Such cells' Young's moduli average about a fifth under the measured ones, so the speeds are probably a tenth low.", "longitudinal_and_transverse_speeds_km_per_s": [4.92, 2.54], "at_300_k_w_per_m_k": 0.94, "at_high_temperature_w_per_m_k": 1.0}, "thermodynamics": {"method": "Our harmonic sums over the same r²SCAN+rVV10 modes of our DFT code, at constant volume.", "known_error": "They weren't checked against measurements. They leave out anharmonicity, expansion, the glass transition and the configurational entropy.", "heat_capacity_j_per_g_k": {"100 K": 0.113, "150 K": 0.167, "200 K": 0.21, "250 K": 0.243, "300 K": 0.267, "400 K": 0.298, "500 K": 0.316, "600 K": 0.327}, "vibrational_entropy_at_300_k_j_per_k_and_mole_of_atoms": 20.1, "zero_point_energy_mev_per_atom": 68.7}, "vibrations": {"method": "Our sums over the same harmonic r²SCAN+rVV10 modes and Allen–Feldman diffusivities of our DFT code, with the cells pooled. A participation ratio is 1 where all atoms share a mode's energy equally.", "known_error": "They weren't checked against measurements. In four cells of various glasses, VASP's wavenumbers agreed within about 5 cm⁻¹ (root mean square). So small a cell describes the lowest band poorly, and overstates a localised mode's participation ratio.", "columns": ["per cent of the modes", "their mean diffusivity in mm²/s", "per cent of the conductivity at 300 K", "their mean participation ratio at Γ", "per cent of the infrared intensity at Γ, by the Born charges of every cell"], "by_wavenumber_per_cm": {"0 to 50": [1.6, 0.819, 5.3, 0.17, 0.2], "50 to 100": [8.3, 0.455, 14.8, 0.24, 0.7], "100 to 150": [11.0, 0.384, 16.2, 0.26, 1.3], "150 to 200": [8.9, 0.343, 11.4, 0.3, 3.3], "200 to 250": [7.7, 0.244, 6.7, 0.33, 5.4], "250 to 300": [6.2, 0.26, 5.5, 0.32, 12.1], "300 to 350": [6.0, 0.301, 5.9, 0.33, 13.7], "350 to 400": [6.5, 0.32, 6.3, 0.33, 13.0], "400 to 450": [6.9, 0.332, 6.5, 0.33, 13.3], "450 to 500": [6.8, 0.331, 5.9, 0.33, 11.6], "500 to 550": [6.6, 0.307, 4.8, 0.31, 8.6], "550 to 600": [6.1, 0.287, 3.8, 0.29, 5.6], "600 to 650": [4.5, 0.285, 2.5, 0.27, 3.3], "650 to 700": [3.5, 0.302, 1.9, 0.27, 2.1], "700 to 750": [3.8, 0.249, 1.5, 0.24, 2.3], "750 to 800": [2.9, 0.157, 0.6, 0.16, 1.5], "800 to 850": [1.9, 0.098, 0.2, 0.07, 1.5], "850 to 900": [0.6, 0.088, 0.1, 0.05, 0.5], "900 to 950": [0.1, 0.015, 0.0, 0.02, 0.1]}}, "dielectric_response": {"method": "Perturbation theory in r²SCAN+rVV10 by our DFT code, on a shifted 2×2×2 mesh, with the ions' part from the harmonic modes at Γ. One soft mode can dominate that part in a cell, so these are medians over every cell.", "known_error": "These weren't themselves checked against measurements. In 356 oxide cells both constants were a median 2% above those of a method in VASP, whose static constant erred by about 25% against measured oxides. That one was 1.6 to 1.8 times too high for five of nine films with much La or Zr, and only 0.4 to 0.6 of the four highest measured constants, those of Nb₂O₅, SrTa₂O₆, LaLuO₃ and a bismuth borate.", "electronic_dielectric_constant": 4.83, "static_dielectric_constant": 22.5, "mean_born_charges_e": {"Al": 3.08, "Hf": 4.95, "N": -3.11, "O": -2.56}}, "run_times": ["r²SCAN+rVV10 relaxation, perturbation theory with a field and Allen–Feldman sums in our DFT code, 6 runs (97 to 105 atoms): 764 to 984 s each on 16 vCPUs (AMD EPYC)."]}